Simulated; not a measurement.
{"formula": "Ra2SnO4", "space_group": "I4/mmm", "property": "spin–orbit splittings at the band edges", "method": {"name": "r²SCAN with spin–orbit coupling", "program": "dft", "known_error": "In our tests on 11 semiconductors with no atom heavier than tellurium, r²SCAN's split-off energies were typically 5% under the measured ones (in Carrier and Wei, arXiv:cond-mat/0403409), while its gaps are usually too narrow, and its spin splittings have had only one test against measurement (Sakano et al., arXiv:1205.3005)."}, "notes": ["The bands, and so the gap, were made self-consistent with spin–orbit coupling, with no atom moved.", "The crystal has an inversion, which with time reversal keeps every level twofold, so no band's spins are split.", "Coordinates of k are in the reciprocal axes of the conventional cell.", "The remaining notes are on the crystal's structure and ground state.", "Nearly all the compounds of Ra from which the hull is built are copies of like elements' compounds, so a missing competing phase is likelier than usual.", "The gap in r²SCAN is typically 20 to 30% too narrow, by our tests."], "structure": {"cell": {"a": 4.216, "c": 13.74}, "sites": [["Ra", "4e", 0, 0, 0.3542], ["Sn", "2a", 0, 0, 0], ["O", "4c", 0, 0.5, 0], ["O", "4e", 0, 0, 0.1501]], "relaxed_in": "r²SCAN", "starting_structure": "a guess, made by putting other elements into another crystal's structure, with its cell estimated from like compounds, by learned potentials and a fit to DFT's volumes"}, "values": {"r²SCAN_gap_without_the_coupling_eV": 2.95, "r²SCAN_gap_with_the_coupling_eV": 2.94, "valence_top_at": "near k = (0.29, 0, 0.01)", "conduction_bottom_at": "Γ", "valence_spin_splitting_meV": 0, "valence_spin_splitting_coefficient_α_eV_Å": 0, "conduction_spin_splitting_meV": 0, "conduction_spin_splitting_coefficient_α_eV_Å": 0}, "ground_state": {"method": "r²SCAN", "program": "dft", "energy_above_hull_meV_per_atom": 0, "magnetic_order": "none"}, "notes_on_the_results": {"notes": ["Without the coupling, neither edge is a threefold level that lies clear of the other bands, so no split-off energy is given."]}, "run_times": {"this_property": ["r²SCAN+SOC single point with band energies (7 atoms, 72 k-points, with a search for the band edges over many further k-points): 25 s on 16 vCPUs (AMD EPYC)."]}}